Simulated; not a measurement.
{"formula": "Na3Tm2ScO6", "space_group": "C2/m", "property": "band gap", "method": {"name": "HSE06, without phonons or spin–orbit coupling", "program": "our DFT code"}, "notes": ["Real 4f levels can lie within the gap, and absorb light below it.", "Coordinates of k are in the reciprocal axes of the conventional cell.", "The remaining notes are on the crystal's structure and ground state.", "Tm is calculated as trivalent, with its 4f electrons held in the core, so their moment and levels are left out. Its PAW file is pslibrary's, regenerated with an added f projector that was set by agreement with VASP.", "Tm's empty 4f level may really lie below the conduction band, and narrow the gap."], "values": {"band_gap_eV": 6.14, "gap_type": "indirect, but nearly direct", "valence_top_at": "Γ", "conduction_bottom_at": "zone-boundary point k = (0, 1, 0)", "least_direct_gap_eV": 6.16, "least_direct_gap_at": "Γ"}, "structure": {"cell": {"a": 5.672, "b": 9.83, "c": 5.766, "beta": 109.06}, "sites": [["Na", "2a", 0, 0, 0], ["Na", "4g", 0, 0.3376, 0], ["Tm", "4h", 0, 0.1668, 0.5], ["Sc", "2d", 0, 0.5, 0.5], ["O", "4i", 0.2461, 0, 0.707], ["O", "8j", 0.2306, 0.3386, 0.7086]], "relaxed_in": "r²SCAN", "starting_structure": "a calculated one from the Alexandria database"}, "ground_state": {"method": "r²SCAN", "program": "our DFT code", "energy_above_hull_meV_per_atom": 10, "band_gap_eV": 4.99, "magnetic_order_without_4f_moments": "none"}, "notes_on_the_results": {"on_the_method": {"known_error": "In our tests on 19 crystals other than halides to which it gave over 6 eV, HSE06 missed the measured gap, mostly an edge of absorption, by 0.65 eV on average, and was usually too narrow."}}, "run_times": {"this_property": ["Our DFT code, HSE06 single point with band energies (12 atoms, 36 k-points, bands at 6 k-points): 86 s on 16 vCPUs (Intel Xeon)."]}}